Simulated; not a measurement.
{"formula": "YPdPt2", "space_group": "P4/mmm", "property": "surface energy and work function", "of": {"face": "(0 0 1)", "termination": "half a plane of Pt, with YPd at 2.08 Å beneath it as cut"}, "method": {"name": "r²SCAN on a slab", "program": "dft", "known_error": "In our r²SCAN tests, work functions were 0.2 eV too low on average and up to 0.7 (37 faces of 16 crystals), and five elements' mean surface energies within 21% of measurement; compounds' are untested."}, "notes": ["The surface stress is rough: in our test on one face of a metal, it went from 0.8 to 1.9 N/m with the mesh and the thickness.", "The cut leaves half of one plane on each side, and a face that ends in a whole plane can have very different values.", "The cut breaks 24.2 Pd–Pt (2.91 Å), 24.2 Y–Pt (2.91 Å) and 12.1 Pt–Pt (2.87 Å) bonds per nm², for the two new faces together.", "The slab is bare and stoichiometric. A learned potential (PET-OMat) chose its cut and starting positions, from which r²SCAN relaxed it. A reconstruction may have been missed, and no other thickness was tried.", "The values leave out spin–orbit coupling."], "values": {"surface_energy_J_per_m2": 2.07, "work_function_eV": 4.8, "tensile_surface_stress_averaged_over_directions_N_per_m": 0.5, "outer_atoms_move_out_from_slab_middle_A": {"Pt": -0.24}}, "structure": {"cell": {"a": 4.066, "c": 4.159}, "sites": [["Y", "1a", 0, 0, 0], ["Pd", "1c", 0.5, 0.5, 0], ["Pt", "2e", 0, 0.5, 0.5]], "relaxed_in": "r²SCAN", "starting_structure": "a calculated one from the Alexandria database", "slab": {"atoms": 32, "thickness_A": 16.6, "surface_cell": {"a": 5.75, "b": 5.75, "gamma": 90.0}}}, "ground_state": {"method": "r²SCAN", "program": "dft", "energy_above_hull_meV_per_atom": 0, "magnetic_order": "none"}, "notes_on_the_results": {"notes": ["Another cut of this face gives 1.91 J/m², as the mean of its two sides."]}, "run_times": {"this_property": ["The learned potential PET-OMat, first guess at the structure, which DFT may not use (4 atoms): 8 s on 4 vCPUs (AMD EPYC).", "The learned potential PET-OMat, screening and relaxations of candidate slabs, 3 runs (at most 112 atoms): from 22 s (1 face) to 61 s (13 faces) on 16 vCPUs (Intel Xeon), summing to 1.9 min.", "r²SCAN relaxation in a fixed cell, 5 runs (cell with vacuum): from 17 s (16 atoms, 81 k-points, 4 steps) to 40 s (32 atoms, 49 k-points, 4 steps) on 16 vCPUs (AMD EPYC), summing to 2.2 min.", "r²SCAN single point, 6 runs: from 12 s (8 atoms, 1,600 k-points) to 46 s (32 atoms, 100 k-points, cell with vacuum) on 16 vCPUs (AMD EPYC), summing to 2.9 min.", "r²SCAN single point, 4 runs: from 9 s (4 atoms, 3,136 k-points) to 63 s (4 atoms, 2,800 k-points) on 4 vCPUs (AMD EPYC), summing to 2.1 min.", "Together these used 2.0 vCPU-hours.", "These runs were for 5 cuts of its faces together."]}}